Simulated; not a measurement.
{"formula": "Zn2TiO4", "space_group": "P4_322", "property": "phonon spectrum", "method": {"name": "harmonic phonons by finite displacements in r²SCAN", "program": "The DFT code for the forces and phonopy 4.13 for the interpolation, with our own scripts for the force constants and sums", "known_error": "In our tests of r²SCAN on insulators without moments, the highest optical frequency at Γ, without any longitudinal shift, was typically 1.3% from the measured one (91 crystals) and the entropy at 298 K 1.2% (62), with nine in ten within about 6 and 4%, but one soft polar mode was 30% too low."}, "notes": ["The force constants are from frozen waves at 6 distinct wavevectors, on a superlattice that is at least 11 Å across.", "The LO–TO splitting is from Born charges and ε∞ found by perturbation theory with r²SCAN.", "The optical frequencies at Γ are without the shift of the longitudinal modes.", "The sums over the modes are given whether or not the crystal survives to each temperature, and leave out anharmonicity and thermal expansion.", "An instability between the calculated wavevectors could be missed, as could a weak one to a uniform strain.", "The Debye temperature is that of a Debye spectrum with the same mean frequency, and can lie far from the usual one, which rests on the sound waves.", "The dispersion's lines are in the reciprocal axes of the conventional cell, and run from Γ up to the wave that doubles the primitive cell. A point with * is interpolated, which is least sure for the lowest branches, and can make a real mode imaginary. At ζ = 0 the longitudinal modes have their shift for that direction.", "The remaining notes are on the crystal's structure and ground state.", "The gap in r²SCAN is typically 20 to 30% too narrow, by our tests."], "values": {"has_imaginary_modes": false, "highest_frequency_cm-1": 721, "optical_frequencies_at_gamma_cm-1": [87, 87, 88, 91, 93, 113, 114, 126, 129, 129, 133, 150, 151, 151, 154, 154, 162, 164, 169, 169, 169, 200, 212, 212, 237, 237, 243, 243, 270, 272, 276, 276, 283, 288, 298, 299, 299, 300, 302, 304, 332, 332, 353, 353, 360, 361, 365, 368, 368, 369, 411, 413, 413, 428, 428, 448, 458, 465, 465, 465, 472, 493, 505, 509, 511, 519, 519, 543, 548, 548, 557, 577, 577, 597, 640, 640, 652, 655, 689, 689, 712], "highest_longitudinal_frequency_at_gamma_cm-1": 721, "frequencies_at_zone_boundary_cm-1": {"Z": [70, 70, 70, 70, 97, 97, 99, 99, 106, 106, 122, 122, 128, 128, 147, 147, 153, 153, 155, 155, 162, 162, 176, 176, 190, 190, 227, 227, 231, 231, 258, 258, 275, 275, 285, 285, 301, 301, 312, 312, 315, 315, 325, 325, 350, 350, 357, 357, 363, 363, 385, 385, 407, 407, 415, 415, 438, 438, 439, 439, 458, 458, 474, 474, 503, 503, 521, 521, 529, 529, 548, 548, 548, 548, 589, 589, 647, 647, 665, 665, 678, 678, 706, 706], "X": [72, 74, 88, 94, 97, 100, 101, 106, 114, 119, 124, 127, 129, 138, 145, 149, 152, 154, 158, 162, 172, 184, 188, 196, 206, 209, 217, 232, 241, 241, 254, 258, 264, 271, 277, 277, 280, 286, 298, 300, 307, 322, 326, 327, 330, 359, 362, 365, 369, 371, 372, 391, 398, 407, 412, 417, 431, 432, 443, 448, 461, 471, 472, 480, 486, 501, 512, 525, 534, 534, 543, 548, 553, 565, 580, 584, 623, 638, 660, 679, 682, 684, 709, 716], "R": [77, 77, 77, 77, 86, 86, 105, 105, 107, 107, 122, 122, 128, 128, 150, 150, 161, 161, 163, 163, 179, 179, 201, 201, 221, 221, 232, 232, 234, 234, 249, 249, 267, 267, 285, 285, 290, 290, 295, 295, 306, 306, 328, 328, 346, 346, 348, 348, 365, 365, 380, 380, 403, 403, 419, 419, 436, 436, 438, 438, 461, 461, 487, 487, 501, 501, 512, 512, 529, 529, 543, 543, 562, 562, 576, 576, 642, 642, 659, 659, 692, 692, 714, 714], "M": [82, 96, 96, 100, 108, 110, 110, 117, 121, 125, 131, 131, 133, 149, 149, 153, 154, 154, 161, 166, 183, 183, 191, 205, 218, 225, 225, 230, 234, 243, 249, 249, 262, 271, 277, 277, 281, 294, 294, 296, 307, 321, 321, 335, 351, 357, 359, 359, 380, 387, 390, 390, 414, 415, 415, 416, 435, 435, 435, 442, 451, 479, 481, 485, 485, 509, 509, 515, 527, 541, 541, 544, 563, 573, 573, 610, 623, 623, 643, 660, 673, 691, 691, 710], "A": [103, 103, 106, 106, 107, 107, 113, 113, 115, 115, 126, 126, 134, 134, 137, 137, 159, 159, 162, 162, 185, 185, 207, 207, 228, 228, 238, 238, 247, 247, 247, 247, 254, 254, 280, 280, 285, 285, 289, 289, 304, 304, 329, 329, 351, 351, 368, 368, 373, 373, 380, 380, 415, 415, 424, 424, 432, 432, 434, 434, 459, 459, 485, 485, 501, 501, 518, 518, 521, 521, 553, 553, 557, 557, 590, 590, 641, 641, 656, 656, 672, 672, 708, 708]}, "dispersion_cm-1": {"(ζ, 0, 0)": {"ζ = 0": [0, 0, 0, 87, 87, 88, 91, 93, 113, 114, 126, 129, 129, 133, 150, 151, 152, 154, 155, 162, 164, 169, 169, 169, 200, 212, 215, 237, 243, 243, 246, 270, 272, 276, 283, 288, 297, 298, 299, 300, 302, 304, 316, 332, 335, 353, 358, 360, 361, 365, 368, 369, 404, 411, 413, 428, 428, 445, 448, 459, 465, 465, 472, 484, 493, 505, 509, 511, 519, 533, 543, 548, 557, 576, 577, 597, 636, 640, 652, 655, 678, 689, 712, 721], "ζ = 1/4*": [38, 55, 87, 89, 92, 95, 100, 108, 114, 114, 118, 127, 130, 137, 143, 149, 151, 154, 155, 155, 166, 168, 173, 187, 206, 222, 223, 234, 238, 244, 251, 260, 265, 274, 276, 283, 286, 292, 299, 300, 307, 314, 317, 333, 342, 352, 361, 363, 364, 368, 371, 374, 407, 412, 413, 423, 429, 433, 451, 456, 459, 464, 470, 485, 490, 501, 510, 513, 528, 535, 543, 548, 563, 572, 578, 581, 632, 639, 658, 669, 679, 686, 710, 719], "ζ = 1/2": [72, 74, 88, 94, 97, 100, 101, 106, 114, 119, 124, 127, 129, 138, 145, 149, 152, 154, 158, 162, 172, 184, 188, 196, 206, 209, 217, 232, 241, 241, 254, 258, 264, 271, 277, 277, 280, 286, 298, 300, 307, 322, 326, 327, 330, 359, 362, 365, 369, 371, 372, 391, 398, 407, 412, 417, 431, 432, 443, 448, 461, 471, 472, 480, 486, 501, 512, 525, 534, 534, 543, 548, 553, 565, 580, 584, 623, 638, 660, 679, 682, 684, 709, 716]}, "(ζ, ζ, 0)": {"ζ = 0": [0, 0, 0, 87, 87, 88, 91, 93, 113, 114, 126, 129, 129, 133, 150, 151, 152, 154, 155, 162, 164, 169, 169, 169, 200, 212, 215, 237, 243, 243, 246, 270, 272, 276, 283, 288, 297, 298, 299, 300, 302, 304, 316, 332, 335, 353, 358, 360, 361, 365, 368, 369, 404, 411, 413, 428, 428, 445, 448, 459, 465, 465, 472, 484, 493, 505, 509, 511, 519, 533, 543, 548, 557, 576, 577, 597, 636, 640, 652, 655, 678, 689, 712, 721], "ζ = 1/4*": [70, 75, 92, 95, 100, 108, 109, 110, 117, 117, 119, 124, 127, 134, 143, 149, 150, 155, 159, 162, 167, 168, 171, 188, 213, 228, 234, 234, 239, 241, 248, 255, 259, 274, 274, 279, 289, 292, 298, 302, 305, 317, 323, 326, 347, 355, 359, 360, 370, 378, 379, 386, 400, 413, 418, 418, 427, 428, 452, 455, 459, 459, 473, 489, 494, 501, 509, 509, 522, 538, 544, 558, 561, 566, 578, 586, 626, 644, 656, 662, 680, 685, 708, 712], "ζ = 1/2": [82, 96, 96, 100, 108, 110, 110, 117, 121, 125, 131, 131, 133, 149, 149, 153, 154, 154, 161, 166, 183, 183, 191, 205, 218, 225, 225, 230, 234, 243, 249, 249, 262, 271, 277, 277, 281, 294, 294, 296, 307, 321, 321, 335, 351, 357, 359, 359, 380, 387, 390, 390, 414, 415, 415, 416, 435, 435, 435, 442, 451, 479, 481, 485, 485, 509, 509, 515, 527, 541, 541, 544, 563, 573, 573, 610, 623, 623, 643, 660, 673, 691, 691, 710]}, "(0, 0, ζ)": {"ζ = 0": [0, 0, 0, 87, 87, 88, 91, 93, 113, 114, 129, 129, 133, 135, 151, 151, 154, 154, 155, 162, 164, 169, 169, 169, 204, 212, 212, 237, 237, 243, 244, 270, 276, 276, 283, 288, 296, 298, 299, 299, 300, 304, 332, 332, 353, 353, 358, 360, 365, 368, 368, 369, 411, 413, 413, 428, 428, 428, 448, 459, 465, 465, 465, 472, 493, 509, 511, 519, 519, 543, 548, 548, 551, 577, 577, 597, 640, 640, 652, 655, 689, 689, 694, 712], "ζ = 1/4*": [39, 39, 64, 87, 88, 91, 91, 93, 108, 109, 117, 131, 137, 139, 139, 153, 154, 155, 156, 157, 161, 166, 172, 182, 191, 199, 227, 230, 230, 237, 245, 268, 273, 279, 286, 289, 296, 297, 302, 304, 311, 314, 326, 329, 349, 352, 359, 362, 363, 366, 372, 377, 408, 410, 411, 427, 430, 436, 441, 454, 456, 463, 470, 473, 498, 509, 513, 515, 526, 544, 546, 549, 550, 554, 585, 594, 639, 653, 656, 658, 677, 690, 698, 710], "ζ = 1/2": [70, 70, 70, 70, 97, 97, 99, 99, 106, 106, 122, 122, 128, 128, 147, 147, 153, 153, 155, 155, 162, 162, 176, 176, 190, 190, 227, 227, 231, 231, 258, 258, 275, 275, 285, 285, 301, 301, 312, 312, 315, 315, 325, 325, 350, 350, 357, 357, 363, 363, 385, 385, 407, 407, 415, 415, 438, 438, 439, 439, 458, 458, 474, 474, 503, 503, 521, 521, 529, 529, 548, 548, 548, 548, 589, 589, 647, 647, 665, 665, 678, 678, 706, 706]}}, "density_of_states": {"bin_width_cm-1": 40, "percent_of_modes": [0, 2, 10, 10, 6, 6, 7, 8, 6, 6, 7, 5, 6, 7, 3, 1, 4, 4]}, "mean_frequency_cm-1": 340, "mean_frequency_by_element_cm-1": {"Zn": 174, "Ti": 291, "O": 436}, "debye_temperature_of_the_mean_frequency_K": 653, "widest_gap_cm-1": 10, "branch_groups": [{"branches": 76, "range_cm-1": [0, 610], "kinetic_energy_percent": {"O": 54, "Zn": 31, "Ti": 15}}, {"branches": 8, "range_cm-1": [620, 721], "kinetic_energy_percent": {"O": 90}}], "zero_point_energy_meV_per_atom": 63.3, "vibrational_free_energy_meV_per_atom": {"50 K": 63, "100 K": 62, "200 K": 52, "298 K": 36, "600 K": -52, "1000 K": -225}, "vibrational_entropy_J_per_K_mol_atoms": {"50 K": 1.2, "100 K": 4.8, "200 K": 12.9, "298 K": 19.9, "600 K": 35.1, "1000 K": 47.3}, "isochoric_heat_capacity_J_per_K_mol_atoms": {"50 K": 2.9, "100 K": 8.0, "200 K": 15.6, "298 K": 19.5, "600 K": 23.3, "1000 K": 24.3}, "isochoric_specific_heat_at_298_K_J_per_g_K": 0.563, "mean_on_site_force_constant_N_per_m": {"Zn": 149, "Ti": 312, "O": 200}, "rms_displacement_along_one_axis_at_298_K_Å": {"Zn": 0.082, "Ti": 0.076, "O": 0.076}, "rms_displacement_along_one_axis_at_0_K_Å": {"Zn": 0.043, "Ti": 0.042, "O": 0.054}, "rms_displacement_by_axis_at_298_K_Å": {"Zn": {"c": 0.082, "perpendicular to c": 0.082}, "Ti": {"c": 0.077, "perpendicular to c": 0.076}, "O": {"c": 0.076, "perpendicular to c": 0.076}}}, "measured": ["Measured on Zn2TiO4 (Fd-3m): heat capacity 32.821 cal/(mol K), or 19.618 J/(K·mol of atoms) (298 K).", "Measured on Zn2TiO4 (Fd-3m): heat capacity 137.3 J/(mol K) (298.15 K).", "Measured on Zn2TiO4 (alloy, Fd-3m): highest zone-centre phonon 721 cm⁻¹ (295 K, polarized Raman).", "Measured: standard entropy 144.8 J/(mol K) (tetragonal, 298 K).", "Measured: standard entropy 20.69 J/(K·mol of atoms) (tetragonal, 298 K)."], "structure": {"cell": {"a": 5.999, "c": 8.38}, "sites": [["Zn", "4a", 0, 0.2432, 0], ["Zn", "4c", 0.2534, 0.2534, 0.625], ["Ti", "4b", 0.5, 0.2376, 0], ["O", "8d", 0.0244, 0.2646, 0.2503], ["O", "8d", 0.265, 0.4844, 0.0168]], "relaxed_in": "r²SCAN", "starting_structure": "a measured one from the Crystallography Open Database"}, "ground_state": {"method": "r²SCAN", "program": "dft", "energy_above_hull_meV_per_atom": 13, "magnetic_order": "none"}, "notes_on_the_results": {"notes": ["The zone's boundary is listed only where a wave doubles the cell. The softest mode there has 59% of its kinetic energy on Zn, 22% on Ti and 19% on O, and moves the atoms mostly perpendicular to c."]}, "run_times": {"this_property": ["r²SCAN single point (28 atoms, 64 k-points): 26 s on 4 vCPUs (AMD EPYC).", "r²SCAN single point, 100 runs: from 12 s (28 atoms, 64 k-points) to 49 s (56 atoms, 32 k-points) on 16 vCPUs, summing to 50 min.", "r²SCAN DFPT permittivity and Born charges with their ground state (28 atoms, 64 k-points, further k-points of its own for the field's response): 19 s on 16 vCPUs (AMD EPYC).", "phonopy, phonon spectrum and thermal properties from given force constants (28 atoms): 5 s on 4 vCPUs (AMD EPYC).", "phonopy, phonon density of states from given force constants (28 atoms): 3 s on 4 vCPUs (Intel Xeon).", "phonopy, phonon dispersion from given force constants (28 atoms): 2 s on 4 vCPUs (Intel Xeon).", "Together these used 14 vCPU-hours."]}}